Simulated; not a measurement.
{"formula": "ThTiO4", "space_group": "I4_1/amd", "property": "band gap", "method": {"name": "HSE06, without phonons or spin–orbit coupling, but for the values that name the coupling", "program": "dft"}, "notes": ["The change that spin–orbit coupling makes to the gap is from HSE06 made self-consistent with it.", "Coordinates of k are in the reciprocal axes of the conventional cell."], "structure": {"origin_choice": 2, "cell": {"a": 7.319, "c": 6.678}, "sites": [["Th", "4a", 0, 0.75, 0.125], ["Ti", "4b", 0, 0.25, 0.375], ["O", "16h", 0, 0.0669, 0.1918]], "relaxed_in": "r²SCAN", "starting_structure": "a calculated one, made by putting other elements into a structure from the Materials Project or the Crystallography Open Database and relaxing it with the learned potential PET-OMat"}, "values": {"band_gap_eV": 5.5, "gap_type": "indirect", "valence_top_at": "zone-boundary point k = (0.5, 0, 0.5)", "conduction_bottom_at": "Γ", "least_direct_gap_eV": 5.73, "least_direct_gap_at": "Γ", "band_gap_with_spin_orbit_eV": 5.41, "least_direct_gap_with_spin_orbit_eV": 5.55}, "ground_state": {"method": "r²SCAN", "program": "dft", "energy_above_hull_meV_per_atom": 33, "band_gap_eV": 4.33, "band_gap_with_spin_orbit_eV": 4.25, "magnetic_order": "none"}, "notes_on_the_results": {"on_the_method": {"known_error": "In our tests on 35 oxides of early transition metals to which it gave over 4 eV, HSE06's gap was always wider than the measured one, mostly an edge of absorption, by 1.0 eV on average."}}, "run_times": {"this_property": ["HSE06 single point with band energies, 2 runs (12 atoms, 3×3×3 k-mesh): 5 s (bands at 4 k-points) and 13 s (bands at 2 k-points) on 16 vCPUs.", "HSE06+SOC single point with band energies (12 atoms, 3×3×3 k-mesh, bands at 2 k-points): 32 s on 16 vCPUs (AMD EPYC).", "Together these used 13 vCPU-minutes."]}}